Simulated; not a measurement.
{"formula": "Y4PdSe2S", "space_group": "P2/m", "property": "orbital make-up of the electronic states", "method": {"name": "r²SCAN, with Löwdin's projections of the states", "program": "our DFT code", "known_error": "In our tests on 61 crystals, our DFT code and VASP agreed within 0.05 eV on a centre and 1 point on a share nine times in ten, but another choice of orbitals often changes a share by 10 to 60% of itself, and typically moves a centre by 0.1 eV, or by 0.3 for an early metal's d and 0.7 for a metal's p."}, "notes": ["Our DFT code projects the states on free atoms' orbitals, made orthogonal by Löwdin's method, and our own script averages over energy, so counts and shares are approximate.", "A shell's centre is the mean energy of the middle 80% of its filled states, over all its element's atoms, and its marks are the means around their 10% and 90% points. Its count includes its share of the bonds, so a formally empty shell has one too.", "Energies are from the Fermi level, and states are counted down to −12 eV, or −17 for Y 4d, Se 4p and S 3p. A shell may have gaps between its marks, so its centre is a mean and needn't be a level. Weight in a distant band can pull a mark far out, and the centre too.", "Densities of states are of both spins, and are converged to about 5%, except beside narrow peaks and in dips. Those at the Fermi level are averaged over about 0.1 eV, so beside a steep edge they take in its tail.", "The rest of the states lies in shells that aren't named, such as most elements' outer s, or in no orbital, as between the atoms. Most metals' empty p shells aren't projected on, so their neighbours' counts and shares take in part of that weight.", "The d shell of Y is wide enough to take in part of the neighbours' states, so its weight in the filled states and at the Fermi level can be too high.", "These states are calculated without spin–orbit coupling, which would split Se 4p."], "values": {"filled_shells": {"Y 4d": {"electrons_per_atom": 2.1, "centre_eV": -3.09, "lower_mark_eV": null, "upper_mark_eV": -0.3}, "Pd 4d": {"electrons_per_atom": 9.2, "centre_eV": -3.65, "lower_mark_eV": -4.3, "upper_mark_eV": -3.3}, "Se 4p": {"electrons_per_atom": 4.6, "centre_eV": -4.76, "lower_mark_eV": -5.9, "upper_mark_eV": -3.5}, "S 3p": {"electrons_per_atom": 4.7, "centre_eV": -5.19, "lower_mark_eV": -6.1, "upper_mark_eV": -4.1}}, "states_at_the_fermi_level_per_eV_per_atom": 0.49, "mean_states_per_eV_per_atom_in_ranges_from_the_fermi_level": {"−1.5 to 0 eV": 0.33, "−0.3 to 0 eV": 0.5, "0 to 0.3 eV": 0.6, "0 to 1.5 eV": 0.5}, "shares_at_the_fermi_level_percent": {"Y 4d": 77, "Se 4p": 4, "Pd 4d": 2, "S 3p": 1, "the rest": 15}, "states_at_the_fermi_level_per_eV_per_atom_of_its_element": {"Y 4d": 0.75, "Pd 4d": 0.089, "Se 4p": 0.085, "S 3p": 0.051}}, "structure": {"cell": {"a": 7.088, "b": 3.973, "c": 7.073, "beta": 109.18}, "sites": [["Y", "2m", 0.2375, 0, 0.7425], ["Y", "2n", 0.2333, 0.5, 0.2415], ["Pd", "1a", 0, 0, 0], ["Se", "1e", 0.5, 0.5, 0], ["Se", "1g", 0.5, 0, 0.5], ["S", "1f", 0, 0.5, 0.5]], "relaxed_in": "r²SCAN", "starting_structure": "a calculated one from the Alexandria database"}, "ground_state": {"method": "r²SCAN", "program": "our DFT code", "energy_above_hull_meV_per_atom": 33, "magnetic_order": "none"}, "notes_on_the_results": {"notes": ["Part of Y 4d lies far down, among the s bands, which pull its lower mark down to −8.9 eV, so that isn't given as a value.", "Within 1.5 eV of the Fermi level the density of states, per eV and atom and averaged over about 0.1 eV, is highest (0.71) at −0.50 eV. It stays above half of that from −0.78 to +0.42 eV. Unaveraged, it is under 0.002, as in a gap or a very light band, from about −2.12 to −1.12 eV."]}, "run_times": {"this_property": ["Our DFT code, r²SCAN single point with density of states (8 atoms, 324 k-points, 1,700-point k-mesh for the density of states): 36 s on 16 vCPUs (AMD EPYC)."]}}